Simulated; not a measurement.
{"formula": "TaVO4", "space_group": "C2/m", "property": "surface energy and band edges", "of": {"face": "(0 1 0)", "termination": "half a plane of TaVO4, with TaVO4 at 1.92 Å beneath it as cut"}, "method": {"name": "r²SCAN+U (U = 1 eV on V) on a slab", "program": "dft", "known_error": "Magnets with a gap are untested, and on ten faces of other crystals ionisation energies were on average 0.8 eV too low in r²SCAN and 0.4 eV off in HSE06, and up to 1.7 and 1.1 too low. No slab in those tests had a U."}, "notes": ["The slab was started in the crystal's magnetic order, and no other was tried at the face.", "The band edges are the crystal's own, and leave out the face's states in the gap.", "The moments are sizes, for each element's outermost atoms, however deep those lie. Each is within a sphere whose radius is about 0.4 of its atom's shortest bond, so a change in that bond at the face changes the value by that alone.", "The cut leaves half of one plane on each side, and a face that ends in a whole plane can have very different values.", "The cut breaks 5.0 Ta–O (1.97 Å) and 5.0 V–O (2.00 Å) bonds per nm², for the two new faces together.", "The slab is bare and stoichiometric. A learned potential (PET-OMat) chose its cut and starting positions, from which r²SCAN+U relaxed it, with its middle held. A reconstruction may have been missed.", "The values leave out spin–orbit coupling.", "The remaining notes are on the crystal's structure and ground state.", "In our tests on oxides, the gap in r²SCAN with a U missed measured ones by 0.5 eV on average, and was about as often too wide as too narrow.", "r²SCAN+U can choose the wrong magnetic order, or give one to a crystal that really has none."], "caution": "Some of these results are doubtful; see the notes after them.", "values": {"surface_energy_J_per_m2": 1.07, "ionisation_energy_eV": 5.13, "electron_affinity_eV": 3.51, "gap_at_face_eV": 1.18, "filled_surface_states_above_valence_top_eV": 0.23, "empty_surface_states_below_conduction_bottom_eV": 0.2, "tensile_surface_stress_averaged_over_directions_N_per_m": 2.2, "outer_atoms_move_out_from_slab_middle_A": {"V": 0.03, "Ta": -0.08, "O": {"least": 0.01, "greatest": 0.34}}, "moment_within_spheres_of_topmost_atoms_μB": {"V": 1.45}, "their_moment_within_spheres_in_the_crystal_μB": {"V": 1.47}}, "structure": {"cell": {"a": 12.602, "b": 3.835, "c": 6.67, "beta": 107.69}, "sites": [["Ta", "4i", 0.1034, 0, 0.224], ["V", "4i", 0.1994, 0, 0.8089], ["O", "4i", 0.0541, 0, 0.8663], ["O", "4i", 0.1397, 0, 0.5094], ["O", "4i", 0.255, 0, 0.1427], ["O", "4i", 0.3657, 0, 0.7973]], "relaxed_in": "r²SCAN+U (U = 1 eV on V)", "starting_structure": "a calculated one from the Alexandria database", "slab": {"atoms": 216, "thickness_A": 17.3, "surface_cell": {"a": 6.67, "b": 24.03, "gamma": 92.4}}}, "ground_state": {"method": "r²SCAN+U", "program": "dft", "energy_above_hull_meV_per_atom": 19, "magnetic_order": "antiferromagnetic", "kind_of_order_is_decided_in_this_method": false}, "notes_on_the_results": {"notes": ["A calculation of the band edges in HSE06 failed.", "In the slab's middle, the orbitals that have a U started from the crystal's own filling. Near its faces they went on from a thinner slab's, which had started from that too. The free atoms were slightly shaken. Some or all of the outer V ions ended in another filling than the crystal's. The outer ions' other fillings weren't searched, and one may lie lower.", "Another cut of this face gives 1.06 J/m².", "The remaining notes are on the crystal's structure and ground state.", "The crystal lies 19 meV per atom above another structure of this formula, one from the Materials Project in space group I4_1md."]}, "run_times": {"this_property": ["The learned potential PET-OMat, first guess at the structure, which DFT may not use (24 atoms): 9 s on 4 vCPUs (AMD EPYC).", "The learned potential PET-OMat, screening and relaxations of candidate slabs, 5 runs: from 11 s (at most 96 atoms) to 8.2 min (at most 96 atoms, 12 faces) on 16 vCPUs (AMD EPYC), summing to 17 min.", "r²SCAN+U relaxation in a fixed cell, 9 runs (spin-polarised): from 31 s (24 atoms, 39 k-points, 5 steps) to 13 min (144 atoms, 3 k-points, cell with vacuum, 7 steps) on 16 vCPUs (AMD EPYC), summing to 30 min.", "r²SCAN+U relaxation in a fixed cell, 2 runs (216 atoms, 3 k-points, spin-polarised, cell with vacuum, 6 steps): 6.8 to 14 min each on 32 vCPUs (AMD EPYC).", "r²SCAN+U single point, 15 runs (spin-polarised): from 11 s (24 atoms, 48 k-points) to 4.0 min (216 atoms, 3 k-points, cell with vacuum) on 16 vCPUs (AMD EPYC), summing to 23 min.", "r²SCAN+U single point with band energies, 5 runs (spin-polarised): from 9 s (24 atoms, 24 k-points, bands at 1 k-point) to 14 min (216 atoms, 3 k-points, bands at 11 k-points, cell with vacuum) on 16 vCPUs (AMD EPYC), summing to 31 min.", "HSE06 single point with band energies (24 atoms, 24 k-points, bands at 3 k-points, spin-polarised): 66 s on 16 vCPUs (AMD EPYC).", "HSE06 single point, 2 runs (48 atoms, 4 k-points, spin-polarised, cell with vacuum): 38 to 45 min each on 16 vCPUs (AMD EPYC).", "HSE06 single point, out of memory, 2 runs (144 atoms, 2 k-points, spin-polarised, cell with vacuum): 20 to 21 s each on 16 vCPUs (AMD EPYC).", "Together these used 61 vCPU-hours.", "These runs were for 4 cuts of its faces together."]}}